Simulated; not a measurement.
{"formula": "SrLa3Mn3CrO12", "space_group": "R3", "property": "a calculation that gave no result", "of": {"calculation": "a fit to the energies of spin orders", "settings": {"transition": "Curie"}}, "method": {"name": "a fit to the energies of spin orders, for the crystal as relaxed in r²SCAN+U (U = 1.7 eV on Mn and 1 eV on Cr)", "program": "The DFT code for the ground state"}, "notes": ["The remaining notes are on the crystal's structure and ground state.", "In our tests on oxides, the gap in r²SCAN with a U missed measured ones by 0.5 eV on average, and was about as often too wide as too narrow.", "r²SCAN+U can choose the wrong magnetic order, or give one to a crystal that really has none."], "structure": {"cell": {"a": 5.517, "c": 26.697}, "sites": [["Sr", "3a", 0, 0, 0.0002], ["La", "3a", 0, 0, 0.252], ["La", "3a", 0, 0, 0.4993], ["La", "3a", 0, 0, 0.7481], ["Mn", "3a", 0, 0, 0.3752], ["Mn", "3a", 0, 0, 0.6252], ["Mn", "3a", 0, 0, 0.8744], ["Cr", "3a", 0, 0, 0.1249], ["O", "9b", 0.0033, 0.5577, 0.4999], ["O", "9b", 0.0103, 0.5451, 0.0012], ["O", "9b", 0.114, 0.3405, 0.085], ["O", "9b", 0.1169, 0.3399, 0.5806]], "relaxed_in": "r²SCAN+U (U = 1.7 eV on Mn and 1 eV on Cr)", "starting_structure": "a calculated one from the Alexandria database"}, "ground_state": {"method": "r²SCAN+U", "program": "dft", "energy_above_hull_meV_per_atom": 9, "magnetic_order": "ferrimagnetic"}, "notes_on_the_results": {"notes": ["The calculation in r²SCAN+U (U = 1.7 eV on Mn and 1 eV on Cr) gave no ordering temperature. The couplings were to be fitted to the energies of collinear orders. 12 runs were made, in cells of up to 40 atoms, of which 4 are left out, for moments that changed their sizes or directions. The k-meshes have 49 to 81 points. That leaves too few to fix the couplings, so there are no values. Spins that turn over or change size with their order don't follow a Heisenberg model."]}, "run_times": {"this_calculation": ["r²SCAN+U single point, 12 runs (spin-polarised): from 13 s (20 atoms, 81 k-points) to 27 s (40 atoms, 49 k-points) on 16 vCPUs (AMD EPYC), summing to 3.8 min."]}}